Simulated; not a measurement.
{"step": "Al(CH3CH(CH2)CH3)I* → AlI* + CH3CH(CH2)CH3*", "abbreviations": {"CH3CH(CH2)CH3": "isobutyl, C4H9"}, "face": "θ-CuAl₂(001)", "about": "Part of a network of reactions for the thermal atomic layer deposition of CuAl2 on itself. The slab was cut from the crystal at rev-vdW-DF2's lattice (a = 6.044, c = 4.870 Å), and is 7.1 Å thick, with its lowest 55% of atoms held and Al outermost. In rev-vdW-DF2 it had the lowest surface energy of 29 endings of 9 low-index faces that aren't polar, each in its smallest cell, at chemical potentials midway between those of the film's equilibria with its two neighbouring solids. In rev-vdW-DF2's tests of this slab with Cl, CO and an adatom, a finer k-mesh than the energies' moved an energy of adsorption by up to 0.07 eV (5.8%), a wider cell (where the site was the same) by 0.02 eV (1.8%), and more held layers by 0.10 eV (8.0%), where the percentages are of those energies' mean size. The film is taken to be this form of the crystal, though it may grow in another, or be amorphous.", "method": "Plane-wave PAW DFT in our DFT code. rev-vdW-DF2 made the structures and vibrations, from starts that learned potentials proposed, and r²SCAN+rVV10, optB88-vdW and RPBE are single points on those structures. optB88-vdW is close kin to rev-vdW-DF2, so their agreement shows little, and RPBE has no dispersion, so it binds large fragments too weakly. A star marks what is adsorbed. Each fragment is alone in its cell on a clean face, where a film that grows is crowded and rough. Energies are electronic, with no zero-point energy unless they say so. The slab is Al64Cu24, with its lowest 48 atoms held, in a cell of 1.46 nm² by 25 Å, with a dipole correction. Its k-mesh is 3×3 for structures and 3×3 for energies, which are extrapolated from a Gaussian smearing of 0.2 eV. Each energy had a search for lower electronic states. rev-vdW-DF2's also tested for a magnet, and the other methods have spin only where it found one. Wavenumbers are with the slab held still, so by the reduced mass the stretch of a bond to one of its atoms is too low, by up to about half where that atom is much the lighter. Reactants and products are each at their lowest found, and apart, from runs that aren't among those timed here. Atoms count as bonded within 1.22 times the sum of their covalent radii plus 0.1 Å, and hollows of different stacking aren't told apart.", "search": "The learned potential PET-MAD began 18 scans and 40 guesses with the bonds half made, and refined the lowest, which it also tried at 24 other places. Another learned potential climbed from 32 copies of the lowest tops. DFT tried 4 of the lowest paths, and a lower one may exist. Moves between sites and conformers are taken to be faster than the step. One calculator jumped between all these structures, which is the likely cause of any warning on its trajectory's energy.", "known_errors": ["Against 15 barriers of small molecules on Ru, Rh, Ir and NiAl, derived from measurements (three are those of functionals that match molecular beams, one of them RPBE), the mean absolute error was 0.41 eV (46% of the mean size) in rev-vdW-DF2, 0.50 (55%) in r²SCAN+rVV10, 0.35 (39%) in optB88-vdW and 0.16 (18%) in RPBE. On average rev-vdW-DF2 put the 7 from the gas 0.56 eV (77%) too low, the 5 splittings on the surface 0.29 eV (31%) too low and the 3 recombinations 0.28 eV (22%) too high. In rev-vdW-DF2, 29 differences between them of over 0.2 eV (0.87 on average) were 58% off, and 86% had the right sign. So rev-vdW-DF2 missed our pass mark (0.2 eV and 25%, with differences under 50% off and 85% right in sign). RPBE met it. Trends between faces are barely tested. No measured case had a halogen, a precursor or a large ligand, or was on Mo or a silicide.", "In all 26 whole reactions that were checked against tabulated enthalpies (of metal halides, carbonyls and RuO₄), all four methods put the way from the gaseous precursor to the film too far uphill, by a mean 1.6 to 1.9 eV a molecule (47% to 57% of the mean size). Their spread doesn't show this error, and how it's shared among the steps is unknown.", "A random 162 steps were searched again on PET-MAD alone, about three times as hard and from another seed. In rev-vdW-DF2 its top was over 0.1 eV lower (about 14% of a typical barrier) in 24, and that much higher in 11. Only 10 of the lower ones were converged saddles that lead to the products, and those were at most 0.5 eV lower.", "As a test of the program alone, VASP made r²SCAN+rVV10 single points on the same structures for 1099 steps of smaller fragments without spin. Its barriers differed from our DFT code's by a mean 0.004 eV (0.6% of their mean size), and by at most 0.03."], "outcome": "The top is a saddle that was converged on DFT's forces, with a negative curvature along its mode. DFT relaxations from its two sides gave the structures before and after it. Those could stop at 0.05 eV/Å, so either may be a shelf and no true minimum.", "top_above_the_reactants_eV": {"rev-vdW-DF2": 0.63, "r²SCAN+rVV10": 0.68, "optB88-vdW": 0.6, "RPBE": 0.62, "range": "0.08 eV, 13% of their mean size (0.08 eV without RPBE)"}, "reaction_energy_eV": {"rev-vdW-DF2": 0.24, "r²SCAN+rVV10": 0.34, "optB88-vdW": 0.31, "RPBE": 0.23, "range": "0.11 eV, 39% of their mean size (0.10 eV without RPBE)", "signs": "agree"}, "rates": {"about": "By transition-state theory, at kT/h over the highest in free energy of the top and the two sides, with no tunnelling, diffusion or count of equivalent paths. Where two fragments meet, a constant is per site, and is to be multiplied by both coverages. The adsorbate's atoms vibrate harmonically on a rigid slab, with imaginary modes and those under 50 cm⁻¹ raised to that, which understates the entropy of what is loosely bound.", "°C": [200, 300, 400], "forward": {"rev-vdW-DF2_zero_point_change_to_the_top_eV": -0.03, "rev-vdW-DF2_prefactor_over_the_top_at_300_°C_per_s": "2.7e+12", "log10_rate_constant_per_s": {"rev-vdW-DF2": [6.1, 7.2, 8.0], "r²SCAN+rVV10": [5.4, 6.7, 7.5], "optB88-vdW": [6.3, 7.4, 8.1], "RPBE": [6.2, 7.3, 8.1], "range": [0.9, 0.7, 0.6], "range_without_RPBE": [0.9, 0.7, 0.6]}}, "backward": {"rev-vdW-DF2_zero_point_change_to_the_top_eV": -0.01, "rev-vdW-DF2_prefactor_over_the_top_at_300_°C_per_s": "1.6e+12", "log10_rate_constant_per_s": {"rev-vdW-DF2": [8.1, 8.8, 9.3], "r²SCAN+rVV10": [8.7, 9.3, 9.7], "optB88-vdW": [9.2, 9.7, 10.1], "RPBE": [8.1, 8.8, 9.3], "range": [1.1, 0.9, 0.8], "range_without_RPBE": [1.1, 0.9, 0.8]}}}, "in_rev-vdW-DF2": {"apart": {"Al(CH3CH(CH2)CH3)I*": "Al to 2 Al; I to 1 Al", "AlI*": "Al to 4 Al and 1 Cu; I to 1 Al", "CH3CH(CH2)CH3*": "C to 1 Al"}, "along_the_path": {"before": {"eV_against_the_top_on_the_structures_mesh": -0.12, "parting_Al1–C2_Å": 2.12, "bonded": "Al to 3 Al; C to 1 Al"}, "top": {"eV_against_the_top_on_the_structures_mesh": 0.0, "parting_Al1–C2_Å": 2.88, "bonded": "Al to 2 Al; C to 1 Al"}, "after": {"eV_against_the_top_on_the_structures_mesh": -0.14, "parting_Al1–C2_Å": 3.78, "bonded": "Al to 3 Al; C to 1 Al"}}, "at_the_top": {"bonds_to_the_slab_Å": {"Al1–Al(s)": [2.55, 2.55], "C2–Al(s)": [2.05]}, "own_bonds_Å": {"C2–C5": 1.54, "C5–C7": 1.53, "C5–C11": 1.53, "Al1–I15": 2.54}, "bader_charge_e": "not given, as its basins were doubtful", "work_function_eV": {"clean": 4.06, "with_it": 4.39}, "largest_move_of_a_slab_atom_Å": 0.73, "wavenumbers_cm-1": "72i 19 21 40 50 68 92 136 145 234 236 249 290 361 364 394 527 581 796 894 928 937 973 1038 1144 1152 1180 1286 1296 1342 1349 1366 1424 1434 1446 1449 2767 2840 2880 2915 2927 2971 2992 2996 3000", "structure_Å": "Al1 0.00 0.00 1.96; C2 2.10 1.89 2.51; H3 3.14 1.50 2.63; H4 1.51 1.13 3.08; C5 1.94 3.21 3.29; H6 2.44 4.01 2.71; C7 2.62 3.13 4.66; H8 3.69 2.91 4.56; H9 2.16 2.34 5.27; H10 2.52 4.09 5.20; C11 0.47 3.60 3.44; H12 -0.04 3.68 2.46; H13 -0.08 2.84 4.03; H14 0.36 4.57 3.95; I15 -0.80 -0.76 4.24; Al(s) 1.58 -1.18 0.34; Al(s) -1.17 1.57 0.33; Al(s) 2.06 2.07 0.47"}}, "run_times": ["a search for a fragment's poses with the learned potential PET-MAD (103 atoms): 824 s on 16 vCPUs (AMD EPYC).", "a search for a step's saddles with the learned potential PET-MAD (103 atoms): 1,879 s on 16 vCPUs (AMD EPYC).", "rev-vdW-DF2 search for a saddle and its ends in our DFT code, with the learned potential PET-MAD choosing the steps, 2 runs (103 atoms): 1,042 to 1,172 s each on 16 vCPUs (Intel Xeon).", "rev-vdW-DF2 relaxation of a slab in our DFT code (88 atoms): 45 s on 16 vCPUs (AMD EPYC).", "rev-vdW-DF2 single point on a slab in our DFT code, with a search for lower electronic states, 3 runs (88 to 103 atoms): 29 to 355 s each on 16 vCPUs (AMD EPYC).", "r²SCAN+rVV10 single point on a slab in our DFT code, with a search for lower electronic states, 2 runs (88 to 103 atoms): 112 to 455 s each on 16 vCPUs (AMD EPYC, Intel Xeon).", "optB88-vdW single point on a slab in our DFT code, with a search for lower electronic states, 2 runs (88 to 103 atoms): 32 to 61 s each on 16 vCPUs (AMD EPYC).", "RPBE single point on a slab in our DFT code, with a search for lower electronic states, 2 runs (88 to 103 atoms): 34 to 38 s each on 16 vCPUs (AMD EPYC).", "searches for saddles and their ends with a learned potential, and not DFT (103 atoms): 33 s on one shared H100.", "rev-vdW-DF2 force constants of an adsorbate by finite differences in our DFT code, 3 runs (103 atoms): 706 to 1,708 s each on 16 vCPUs (AMD EPYC, Intel Xeon)."]}